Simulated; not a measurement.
{"formula": "CsLaTe4", "space_group": "P4/nbm", "property": "Bader charges", "method": {"name": "r²SCAN+rVV10, with Bader's analysis of the density", "program": "our DFT code", "known_error": "In our tests on over 100 crystals, our DFT code's and VASP's mean charges of an element differed by 0.01 e in the median, and by about 0.3 e at most, in perchlorates, where our DFT code's match a calculation with all the electrons."}, "notes": ["A Bader charge is not an oxidation state: in a salt it's usually smaller, and in an alloy it also counts how the atoms share the space.", "Our own script averages the atoms' charges, and gives any maximum of the density on a bond between two like atoms of a non-metal or metalloid to those atoms.", "The values leave out spin–orbit coupling.", "The remaining notes are on the crystal's structure and ground state.", "Without spin–orbit coupling, a narrow gap in r²SCAN+rVV10 of a compound of Sb, Te, Hg or Tl can be too wide as well as too narrow."], "structure": {"origin_choice": 2, "cell": {"a": 7.017, "c": 9.541}, "sites": [["Cs", "2a", 0.25, 0.25, 0], ["La", "2b", 0.25, 0.25, 0.5], ["Te", "8m", 0.1093, 0.8907, 0.2969]], "relaxed_in": "r²SCAN+rVV10", "starting_structure": "a calculated one from the Alexandria database"}, "values": {"mean_charges_e": {"Cs": 0.78, "La": 1.7, "Te": -0.62}, "mean_basin_volumes_Å3": {"Cs": 41.0, "La": 23.0, "Te": 41.9}}, "ground_state": {"method": "r²SCAN+rVV10", "program": "our DFT code", "energy_above_hull_meV_per_atom": 0, "magnetic_order": "none"}, "run_times": {"this_property": ["Our DFT code, r²SCAN+rVV10 single point with Bader charges (12 atoms, 96 k-points): 40 s on 4 vCPUs (Intel Xeon)."]}}